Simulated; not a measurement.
{"formula": "Pd4Ag3Bi", "space_group": "I4/mmm", "property": "band gap", "method": {"name": "HSE06, without phonons or spin–orbit coupling, but for the values that name the coupling", "program": "dft", "known_error": "In our tests HSE06 closed several narrow gaps, of up to 0.3 eV, and an optical one of 0.75 eV. A zero can also be false where the real crystal has a lower symmetry."}, "caution": "The crystal's structure or ground state is in some doubt; see the notes after the results.", "values": {"band_gap_eV": 0.0, "band_gap_with_spin_orbit_eV": 0.0}, "structure": {"cell": {"a": 4.761, "c": 12.005}, "sites": [["Pd", "8g", 0, 0.5, 0.1255], ["Ag", "2a", 0, 0, 0], ["Ag", "4e", 0, 0, 0.2442], ["Bi", "2b", 0, 0, 0.5]], "relaxed_in": "r²SCAN", "starting_structure": "a calculated one from the Alexandria database"}, "ground_state": {"method": "r²SCAN", "program": "dft", "energy_above_hull_meV_per_atom": 21, "band_gap_eV": 0.0, "band_gap_with_spin_orbit_eV": 0.0, "magnetic_order": "none"}, "notes_on_the_results": {"notes": ["When HSE06 is made self-consistent with spin–orbit coupling, there is still no gap.", "The remaining notes are on the crystal's structure and ground state.", "The crystal's relaxation moved far from the starting structure."]}, "run_times": {"this_property": ["HSE06 single point with band energies (8 atoms, 147 k-points, bands at 6 k-points): 28 s on 16 vCPUs (AMD EPYC).", "r²SCAN+SOC single point with band energies (8 atoms, 200 k-points, with a search for the band edges over many further k-points): 13 s on 16 vCPUs (AMD EPYC).", "HSE06+SOC single point with band energies (8 atoms, 147 k-points, bands at 1 k-point): 90 s on 32 vCPUs (AMD EPYC).", "Together these used 59 vCPU-minutes."]}}